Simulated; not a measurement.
{"subject": "Diffusion of one Mo adatom on bare TiC(100)", "series": ["Adatoms on bare TiC(100), in which the adatom changes", "Mo adatoms on bare faces of compounds and semiconductors, in which the substrate changes"], "substrate": "The cell has Ti₃₆C₃₆ and one adatom, in 9.17 × 9.17 Å at 90°, and is 22.0 Å high. The slab was cut from the bulk crystal, with 4 atomic layers. The lowest 2 are held at the bulk's places. Its lattice constants are r²SCAN+rVV10's. The clean slab was relaxed in each semilocal method, also from one random shake, which found nothing lower by over 0.02 eV.", "method": {"r²SCAN+rVV10": "Plane-wave PAW in the DFT code, with a cutoff of 450 eV (the middle of a smooth one), 4 × 4 k-points shifted off Γ, Gaussian smearing of 0.15 eV extrapolated to zero, and a dipole correction. Spin is collinear, with a free moment. Each site and saddle is converged to 0.03 eV/Å on DFT's own forces, and each saddle's DFT curvature along its path is negative or nearly zero, unless a doubt says otherwise. Forces had an SCF tolerance of 1e-6 eV an atom, which is looser than the default. Each energy had the default, and the program's search for lower electronic states.", "rev-vdW-DF2": "Converged in the same way in the same cell, with a cutoff of 420 eV. Its points began at r²SCAN+rVV10's, and it had no search of its own for other sites or paths.", "RPBE": "Converged in the same way in the same cell, with a cutoff of 420 eV. Its points began at r²SCAN+rVV10's, and it had no search of its own for other sites or paths.", "search": "The learned potential PET-MAD-S v1.6.0 and then PET-OMat-S v1.0.0, corrected to this case's 18 r²SCAN+rVV10 points, proposed the structures. From 6 unlike places it found 2 sites and traced 2 paths between sites. Exchange with the surface's atoms isn't covered. Every energy here is DFT's, but which sites a saddle joins, and the stability of each point in other directions, rest on that corrected potential.", "left_out": "The energies have no zero-point or thermal part, and no spin–orbit coupling. The cell is neutral, and the surface has no defects but those named."}, "known_errors": ["Against 87 measured barriers on flat faces, mostly of metals, r²SCAN+rVV10's median error is 26% (0.08 eV), more often too high than too low, which misses our mark of 20%. Between cases that share an adatom or a substrate and differ by over 0.1 eV, it has the right order in 169 of 186 pairs, with a mean error of 47% of the mean difference. The measurements have errors too, and those of different laboratories sometimes differ severalfold. Only 9 of them aren't on metals (Ge(001), Si(001), TiO2(110), graphene), and there the median error is 31% (0.09 eV), or 26% in PBEsol.", "Against 26 measured adsorption energies of metal atoms, nearly all on metals, r²SCAN+rVV10's median error is 26% (0.53 eV; always guessing the measured median gives 15%), and it binds too strongly in 21. That misses our mark of 10%.", "A harder search from other starts, begun on another potential, was made for 19 random cases of this sort (4 slower ones, on the less symmetric faces above all, had not ended, and may do worse). It changed 1 of 18 barriers by over 0.03 eV (+0.12 eV), and 3 more had a value in only one of the searches. Rearranged structures are only met by chance, and it met one over 0.1 eV below the usual search's lowest in 4 of those cases. In one its lowest site was 0.1 eV (3%) lower.", "Thicker or wider slabs of this sort weren't tried with an adatom."], "meanings": "An adsorption energy is from the clean slab and the free atom, and is negative where the atom binds. A barrier for hopping is the highest saddle on the lowest route that was found from the adatom's lowest site to a copy of it, less that site's energy. A structure counts as rearranged, and not as a site, if an atom of the slab has left its place, or if the adatom lies over 2 Å below where it would touch the slab from above (by covalent radii).", "energies_eV": {"barrier for hopping, in the easiest direction": {"r²SCAN+rVV10": 1.039, "rev-vdW-DF2": 0.997, "RPBE": 1.069}, "adsorption energy": {"r²SCAN+rVV10": -3.213, "rev-vdW-DF2": -4.151, "RPBE": -3.107}}, "agreement_between_methods": ["The barrier for hopping spans 0.072 eV among these 3 methods, or 7% of their mean size.", "The adsorption energy spans 1.044 eV among these 3 methods, or 30% of their mean size.", "They agree on the sign of each energy that more than one of them gives."], "rates_per_second": {"about": "At 25, 100, 250 and 400 °C, for crossing one copy of that saddle from the site that its barrier counts from, by transition-state theory with no tunnelling or recrossing. Every method takes r²SCAN+rVV10's prefactors, which treat the adatom alone, on a held slab, as a quantum harmonic oscillator. The prefactors haven't been checked against measurements, and an error of 0.1 eV in a barrier changes a rate 49-fold at 25 °C and 5.6-fold at 400 °C.", "hopping, in the easiest direction": {"prefactor": "1.1e13, 1.0e13, 1.0e13, 1.0e13 (from vibrations of 4.7, 5.2 and 8.7 THz at the site, and 2.3 and 8.9 THz across the saddle)", "r²SCAN+rVV10": "2.9e-5, 9.7e-2, 1.0e3, 1.7e5", "rev-vdW-DF2": "1.5e-4, 3.6e-1, 2.6e3, 3.5e5", "RPBE": "9.0e-6, 3.8e-2, 5.2e2, 1.0e5", "fastest_over_slowest": "16, 9.4, 4.9, 3.5"}}, "routes_in_r²SCAN+rVV10": {"barrier for hopping, in the easiest direction": "Routes of this height span the whole plane. On the corrected potential one of them has 2 moves, of 1.5 and 1.5 Å, and advances by (0.0, 3.1) Å."}, "sites_and_saddles_in_r²SCAN+rVV10": {"lowest site": {"nearest_neighbours_A": "2 C at 1.95, 2 Ti at 2.45", "height_over_the_clean_slab's_outermost_atom_A": 1.61, "most_displaced_atom_of_the_slab": "C, by 0.32 Å", "adatom's_Bader_charge_e": 0.57, "adatom's_Hirshfeld_moment_muB": 0.0, "change_in_the_work_function_eV": -0.89, "atoms_around_the_adatom_A": "Mo 0.00 0.00 0.00; C 0.00 -1.46 -1.30; C 0.00 1.46 -1.30; Ti -1.72 0.00 -1.75; Ti 1.72 0.00 -1.75; C -3.10 1.54 -1.62; C 3.10 1.54 -1.62; C 3.10 -1.54 -1.62; C -3.10 -1.54 -1.62; Ti -1.57 3.07 -1.68; Ti 1.57 3.07 -1.68; Ti -1.57 -3.08 -1.68; Ti 1.57 -3.08 -1.68; C 1.52 0.00 -3.80; C -1.51 0.00 -3.80; Ti 0.00 1.52 -3.83; Ti 0.00 -1.52 -3.83"}, "saddle of the hop": {"energy_over_the_lowest_site_eV": 1.039, "nearest_neighbours_A": "1 C at 1.78, 2 Ti at 2.71", "height_over_the_clean_slab's_outermost_atom_A": 1.73, "most_displaced_atom_of_the_slab": "Ti, by 0.12 Å", "adatom's_Bader_charge_e": 0.26, "adatom's_Hirshfeld_moment_muB": 0.0, "change_in_the_work_function_eV": -0.96, "adatom's_rough_share_of_the_motion_along_the_path": 0.89, "atoms_around_the_adatom_A": "Mo 0.00 0.00 0.00; C 0.46 0.00 -1.72; Ti -1.17 1.62 -1.83; Ti -1.17 -1.62 -1.83; C -2.63 0.00 -1.67; Ti 2.01 1.59 -1.82; Ti 2.01 -1.59 -1.82; C 0.43 3.09 -1.73; C 0.43 -3.09 -1.73; C 3.50 0.00 -1.72; Ti 0.44 0.00 -3.97"}, "other site 1": {"energy_over_the_lowest_site_eV": 1.003, "nearest_neighbours_A": "1 C at 1.77", "height_over_the_clean_slab's_outermost_atom_A": 1.75, "most_displaced_atom_of_the_slab": "Ti, by 0.10 Å", "adatom's_Bader_charge_e": 0.21, "adatom's_Hirshfeld_moment_muB": 0.0, "change_in_the_work_function_eV": -1.02, "atoms_around_the_adatom_A": "Mo 0.00 0.00 0.00; C 0.00 0.00 -1.77; Ti 1.59 -1.59 -1.84; Ti -1.59 -1.59 -1.84; Ti 1.59 1.60 -1.84; Ti -1.59 1.60 -1.84; C 0.00 -3.08 -1.74; C 3.08 0.00 -1.74; C -3.08 0.00 -1.74; C 0.00 3.08 -1.74; Ti 0.00 0.00 -3.99"}}, "clean_surface": {"work_function_eV": {"r²SCAN+rVV10": 4.51, "rev-vdW-DF2": 4.66, "RPBE": 4.27}, "top_layer's_d_band_centre_from_the_Fermi_level_eV": {"r²SCAN+rVV10": {"Ti": 1.91}}}, "free_atom": {"moment_muB": {"r²SCAN+rVV10": 6.0, "rev-vdW-DF2": 6.0, "RPBE": 6.0}}, "run_times": ["r²SCAN+rVV10 relaxation of a clean slab (72 atoms): 227 s on 16 vCPUs (AMD EPYC).", "search for sites and paths on the learned potential PET-MAD-S v1.6.0 (73 atoms): 108 s on 8 vCPUs (AMD EPYC).", "r²SCAN+rVV10 single points that steer the search in the DFT code, 3 runs (73 atoms): 583 to 772 s each on 16 vCPUs (Intel Xeon).", "search for sites and paths on the learned potential PET-OMat-S v1.0.0, corrected to the DFT points so far, 3 runs (73 atoms): 149 to 181 s each on 8 vCPUs (AMD EPYC, Intel Xeon).", "r²SCAN+rVV10 points that settle a minimum, and its search for lower states, in the DFT code, 2 runs (73 atoms): 617 to 1,074 s each on 16 vCPUs (AMD EPYC).", "r²SCAN+rVV10 points that settle a saddle, and its search for lower states, in the DFT code (73 atoms): 5,868 s on 16 vCPUs (Intel Xeon).", "r²SCAN+rVV10 single point of a clean slab, with the search for lower states, in the DFT code (72 atoms): 916 s on 16 vCPUs (Intel Xeon).", "r²SCAN+rVV10 states of a free atom in the DFT code (1 atoms): 25 s on 8 vCPUs (AMD EPYC).", "r²SCAN+rVV10 single points for the adatom's vibrations in the DFT code, 2 runs (73 atoms): 234 to 715 s each on 16 vCPUs (Intel Xeon).", "rev-vdW-DF2 relaxation of a clean slab, 2 runs (72 atoms): 14 to 147 s each on 16 vCPUs (AMD EPYC).", "rev-vdW-DF2 single point of a clean slab, with the search for lower states, in the DFT code (72 atoms): 226 s on 16 vCPUs (Intel Xeon).", "rev-vdW-DF2 states of a free atom in the DFT code (1 atoms): 18 s on 8 vCPUs (AMD EPYC).", "rev-vdW-DF2 points that settle a minimum, and its search for lower states, in the DFT code (73 atoms): 162 s on 16 vCPUs (AMD EPYC).", "rev-vdW-DF2 points that settle a saddle, and its search for lower states, in the DFT code (73 atoms): 791 s on 16 vCPUs (AMD EPYC).", "RPBE relaxation of a clean slab, 2 runs (72 atoms): 15 to 129 s each on 16 vCPUs (AMD EPYC).", "RPBE single point of a clean slab, with the search for lower states, in the DFT code (72 atoms): 181 s on 16 vCPUs (Intel Xeon).", "RPBE states of a free atom in the DFT code (1 atoms): 9 s on 8 vCPUs (AMD EPYC).", "RPBE points that settle a minimum, and its search for lower states, in the DFT code (73 atoms): 266 s on 16 vCPUs (AMD EPYC).", "RPBE points that settle a saddle, and its search for lower states, in the DFT code (73 atoms): 456 s on 16 vCPUs (Intel Xeon)."]}